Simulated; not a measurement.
{"formula": "K5Tl3O", "space_group": "Cmcm", "property": "Bader charges", "method": {"name": "r²SCAN, with Bader's analysis of the density", "program": "our DFT code", "known_error": "In our tests on over 100 crystals, our DFT code's and VASP's mean charges of an element differed by 0.01 e in the median, and by about 0.3 e at most, in perchlorates, where our DFT code's match a calculation with all the electrons."}, "notes": ["Sites are numbered by element in the order of the structure's list, and are given only where an element's atoms differ by 0.05 e or more.", "A Bader charge is not an oxidation state: in a salt it's usually smaller, and in an alloy it also counts how the atoms share the space.", "Our own script averages the atoms' charges, and gives any maximum of the density on a bond between two like atoms of a non-metal or metalloid to those atoms.", "The values leave out spin–orbit coupling.", "The remaining notes are on the crystal's structure and ground state.", "The ground state's band edges weren't searched for again with spin–orbit coupling, so its gap with that may be too wide. The ground state's two gaps alone don't show whether spin–orbit coupling has inverted the bands."], "caution": "The crystal's structure or ground state is in some doubt; see the notes after the results.", "values": {"mean_charges_e": {"K": 0.73, "Tl": -0.7, "O": -1.53}, "charges_of_unlike_sites_e": {"Tl1": -0.78, "Tl2": -0.68, "Tl3": -0.65}, "mean_basin_volumes_Å3": {"K": 25.8, "Tl": 49.7, "O": 24.8}}, "structure": {"cell": {"a": 8.339, "b": 32.908, "c": 8.823}, "sites": [["K", "8f", 0, 0.0499, 0.0344], ["K", "8f", 0, 0.1803, 0.0337], ["K", "8g", 0.2004, 0.4933, 0.25], ["K", "8g", 0.2222, 0.7669, 0.25], ["K", "8g", 0.2542, 0.8714, 0.25], ["Tl", "8f", 0, 0.3157, 0.5579], ["Tl", "8f", 0, 0.4231, 0.539], ["Tl", "8g", 0.2131, 0.6258, 0.25], ["O", "4c", 0, 0.8241, 0.25], ["O", "4c", 0, 0.9895, 0.25]], "relaxed_in": "r²SCAN", "starting_structure": "a measured one from the Crystallography Open Database"}, "ground_state": {"method": "r²SCAN", "program": "our DFT code", "energy_above_hull_meV_per_atom": 0, "magnetic_order": "none"}, "notes_on_the_results": {"notes": ["The remaining notes are on the crystal's structure and ground state.", "In r²SCAN, a gap as narrow as this crystal's is often half the real one, or less."]}, "run_times": {"this_property": ["Our DFT code, r²SCAN single point with Bader charges (36 atoms, 36 k-points): 35 s on 16 vCPUs (AMD EPYC)."]}}